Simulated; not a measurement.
{"material": "amorphous SiO₂/largely crystalline HfO₂ with an oxide layer of 50% Ga and 50% Gd", "family": "dipole layers between amorphous silica and largely crystalline hafnia", "design": {"dopant": "Ga", "codopant": "Gd", "share": 50}, "added_cations_1e14_per_cm2": {"Ga": 3.63, "Gd": 3.63}, "method": "Learned potentials made this structure. NEP89 quenched the two films, and PET-MAD relaxed them, and then, with every mass set to 25 u, melted the middle of the stack at 5000 K, held it at 3200 K for 4.5 ps, cooled it to 1400 K in 9 ps and then to 100 K, and relaxed it. r²SCAN in VASP at 420 eV (PAW, Γ point, dipole correction) then relaxed it for up to 12 steps, towards 0.12 eV/Å. Atoms tagged 0 stayed where the potentials put them, and those tagged 2 moved as one body. A threshold shift is the vacuum step of a blank, which is the same stack with a layer of HfO₂, less this stack's. The learned potential is poor for open 4f shells, so it melted Y in place of Gd, and only the DFT relaxation tells the two apart. There Gd is trivalent, with its 4f electrons held in the core, so their levels are left out of the gap. Our DFT code has no PAW file of Eu, Gd or Yb with 4f in the core, so VASP calculated these cells. The undoped ones are our DFT code's.", "check_against_measurements": "This method missed its check: for six elements, differences between mean shifts were 0.32 V off, where 0.25 was allowed and predicting no change gives 0.44. That supports a large change's direction, and not its size. The other quantities are unchecked. No measured shift was compared for Ga. Measured with Gd alone, in other stacks: about −0.35 V from a cap of unknown dose, though +0.11 V without the gate's silicon overlayer (Caraveo-Frescas et al., Applied Physics Letters, 2012).", "limits": "There is no silicon channel, gate metal or fixed charge, and the layer was put at the interface by hand. The potentials have no explicit long-range electrostatics. PET-MAD's energies favour large dipoles more than r²SCAN's do, so it probably exaggerates differences between layers. The slab's free faces can set its gap. The melt's height is fixed by an assumed volume for each oxide, which the added thickness mostly repeats.", "note": "This is one small glass. Its step scatters from glass to glass by 0.6 to 1.2 V, depending on the layer, so only the mean of many is a prediction. A state's shares are of its weight inside VASP's PAW spheres, and another division would give other shares.", "zero_of_the_shifts": "The blank only adds HfO₂ to HfO₂, which should shift nothing, yet its vacuum step lies 0.26 ± 0.05 V from that of the stack with no layer, for an unknown cause. So the zero of these shifts is unsure by about that much, and those from the blank were mostly more negative than the measured ones. This layer's mean shift is negative from the blank and positive from the stack with no layer, so the calculation doesn't show which way it moves a threshold.", "threshold_shift_of_all_cells_V": {"mean": -0.247, "standard_error": 0.072, "cells": 127, "mean_from_the_stack_with_no_layer": 0.017}, "r2SCAN": {"vacuum_step_hafnia_less_silica_eV": -1.61, "slab_gap_eV": 3.843, "highest_filled_state_shares": {"O": 0.95, "Si": 0.0, "Hf": 0.01, "Ga": 0.01, "Gd": 0.03}, "lowest_empty_state_shares": {"O": 0.25, "Si": 0.01, "Hf": 0.42, "Ga": 0.22, "Gd": 0.09}, "threshold_shift_V": 0.182, "largest_force_left_eV_per_angstrom": 0.273, "dopants": {"Ga": {"effective_coordination_number": 4.38, "oxygen_bond_angstrom": 1.888, "share_of_its_oxygens_on_Si": 0.44, "share_of_its_oxygens_on_Hf": 0.67}, "Gd": {"effective_coordination_number": 4.88, "oxygen_bond_angstrom": 2.275, "share_of_its_oxygens_on_Si": 0.61, "share_of_its_oxygens_on_Hf": 0.56}}, "Si_O_Si_bridges": 37, "oxygens_on_one_Si": 22, "O_O_bonds": 0}, "structure_from_the_learned_potentials": {"cell_angstrom": [10.5, 10.5, 29.0], "elements": "O Si Si Si O O O Si O O O Si Si O Si O Si Si Si O Si O O Si O O O Si Si O O O O O Si O O Si O O Si O O O O Si O O Si O O O O Si O Si O O O Si Si O O Si O O O O O O O O O O O O O O O Hf O O O Hf O O O Hf O O Hf O Hf O O O O Hf O O O Hf O O Hf O O Hf Hf Hf O O O Hf O Hf O O O O O Hf Hf Hf Hf O O O Hf Hf O O Hf O O O Hf Hf Hf O Hf O O O O O O O O O O O Ga Ga Gd Ga Gd Gd Gd O Ga O O O", "tags": "00111100000110111001000110100110001110100111110011010100111110001101111012212111111212121221211121122221122121122121221212122111122212221121222111111111111111111111", "positions_angstrom": [[3.377, 3.662, 5.904], [4.443, 4.417, 6.888], [7.221, 6.687, 9.04], [4.055, 0.941, 12.344], [4.55, 4.032, 13.592], [0.751, 5.726, 11.518], [4.053, 10.207, 8.353], [3.452, 9.07, 7.35], [10.32, 10.194, 5.718], [0.429, 7.787, 7.001], [9.6, 4.135, 7.216], [1.691, 2.669, 13.324], [4.857, 10.036, 9.784], [0.727, 4.237, 5.261], [7.617, 3.322, 16.11], [4.269, 0.696, 10.767], [1.059, 7.324, 11.393], [1.226, 7.245, 8.35], [0.24, 4.218, 8.334], [9.396, 5.587, 16.885], [5.361, 7.169, 6.833], [0.87, 9.965, 8.173], [9.397, 2.346, 5.227], [8.693, 5.83, 15.383], [0.437, 1.136, 10.24], [4.699, 8.564, 6.446], [8.066, 7.997, 9.569], [9.644, 3.925, 5.629], [10.428, 0.563, 8.848], [2.531, 7.624, 12.046], [8.951, 10.457, 9.177], [4.219, 6.012, 6.766], [7.773, 5.666, 7.86], [6.551, 6.678, 5.841], [6.824, 5.81, 11.975], [5.593, 1.739, 12.782], [10.234, 3.863, 9.842], [0.819, 9.331, 6.673], [5.378, 3.828, 19.502], [2.749, 7.837, 8.188], [1.814, 3.294, 6.107], [8.219, 9.962, 11.526], [2.999, 2.168, 12.543], [1.074, 2.254, 16.472], [6.889, 4.172, 12.352], [0.878, 4.23, 10.983], [6.019, 4.172, 6.496], [0.948, 5.666, 8.446], [7.865, 9.576, 9.96], [6.458, 10.256, 9.526], [9.992, 1.498, 7.595], [0.183, 8.264, 12.37], [1.41, 1.772, 5.697], [3.781, 4.332, 9.953], [2.364, 9.515, 6.222], [7.235, 5.285, 6.351], [3.655, 10.218, 13.25], [4.824, 3.544, 10.923], [0.806, 7.756, 9.847], [1.643, 5.243, 18.788], [5.417, 3.455, 12.428], [4.112, 3.984, 8.413], [5.928, 7.349, 8.361], [10.37, 1.303, 6.013], [3.748, 5.906, 10.109], [8.028, 6.642, 12.562], [1.483, 3.366, 7.705], [8.123, 7.34, 15.236], [4.782, 8.656, 10.55], [6.865, 5.803, 10.331], [2.288, 3.81, 10.367], [8.346, 4.826, 5.234], [10.098, 9.638, 14.648], [3.373, 5.292, 21.955], [10.372, 0.041, 21.952], [8.403, 9.198, 20.034], [6.872, 7.819, 21.765], [2.991, 4.388, 19.111], [9.214, 2.885, 15.95], [3.469, 7.955, 19.695], [5.052, 6.655, 20.126], [0.227, 4.425, 19.064], [10.119, 0.259, 17.367], [10.373, 3.818, 23.341], [5.014, 9.81, 16.635], [8.621, 2.524, 23.712], [5.146, 1.412, 20.171], [1.622, 1.155, 22.235], [5.366, 6.419, 12.488], [5.122, 7.777, 23.72], [3.373, 3.817, 23.338], [7.402, 8.865, 17.73], [5.124, 1.154, 22.235], [9.988, 5.338, 14.557], [1.806, 6.56, 19.802], [6.828, 0.977, 18.266], [3.371, 2.566, 21.752], [3.388, 8.532, 16.477], [3.712, 7.075, 17.909], [1.626, 4.964, 23.772], [3.372, 0.039, 21.949], [8.623, 6.41, 22.252], [1.622, 2.524, 23.706], [5.237, 9.127, 19.632], [0.504, 4.231, 15.943], [8.623, 10.221, 23.769], [10.373, 5.294, 21.959], [6.966, 7.857, 19.636], [10.372, 9.074, 23.348], [10.113, 0.98, 15.302], [4.601, 4.747, 16.498], [5.123, 2.523, 23.707], [10.365, 2.57, 21.754], [6.947, 2.57, 19.6], [5.123, 4.963, 23.77], [8.56, 5.235, 18.675], [10.364, 7.821, 21.766], [8.62, 7.778, 23.727], [0.95, 1.303, 13.821], [6.871, 2.567, 21.752], [2.913, 9.557, 18.501], [8.622, 1.157, 22.238], [4.927, 0.202, 18.443], [5.125, 6.406, 22.248], [6.874, 3.816, 23.34], [3.521, 1.677, 18.232], [6.968, 9.801, 14.414], [8.527, 3.79, 20.027], [6.592, 8.562, 15.916], [3.373, 9.072, 23.344], [6.875, 5.292, 21.957], [1.624, 10.22, 23.766], [8.543, 10.386, 18.566], [5.122, 10.219, 23.767], [1.62, 7.778, 23.719], [8.624, 4.965, 23.773], [4.932, 5.374, 18.239], [1.701, 0.824, 17.723], [6.873, 9.072, 23.346], [8.775, 1.377, 19.984], [1.623, 6.407, 22.249], [6.874, 0.039, 21.952], [3.37, 7.817, 21.764], [8.52, 6.564, 20.109], [7.455, 4.757, 15.336], [1.837, 3.869, 14.407], [1.593, 5.383, 17.157], [8.689, 1.37, 13.706], [1.202, 1.616, 19.636], [0.535, 3.189, 12.208], [2.105, 10.1, 16.071], [2.511, 7.56, 15.0], [3.754, 2.815, 19.774], [10.228, 2.76, 19.911], [9.383, 1.475, 11.631], [6.891, 1.111, 14.128], [1.738, 9.217, 13.809], [3.955, 5.677, 14.72], [8.694, 8.544, 13.251], [6.646, 2.166, 15.578], [4.162, 7.179, 11.294], [5.044, 7.463, 15.582], [6.805, 6.254, 18.2], [7.436, 3.601, 17.732]]}, "structure_after_r2SCAN": {"cell_angstrom": [10.5, 10.5, 29.0], "elements": "O Si Si Si O O O Si O O O Si Si O Si O Si Si Si O Si O O Si O O O Si Si O O O O O Si O O Si O O Si O O O O Si O O Si O O O O Si O Si O O O Si Si O O Si O O O O O O O O O O O O O O O Hf O O O Hf O O O Hf O O Hf O Hf O O O O Hf O O O Hf O O Hf O O Hf Hf Hf O O O Hf O Hf O O O O O Hf Hf Hf Hf O O O Hf Hf O O Hf O O O Hf Hf Hf O Hf O O O O O O O O O O O Ga Ga Gd Ga Gd Gd Gd O Ga O O O", "tags": "00111100000110111001000110100110001110100111110011010100111110001101111012212111111212121221211121122221122121122121221212122111122212221121222111111111111111111111", "positions_angstrom": [[3.377, 3.662, 5.904], [4.443, 4.417, 6.888], [7.226, 6.684, 9.033], [3.992, 0.91, 12.353], [4.465, 4.057, 13.513], [0.733, 5.708, 11.518], [4.053, 10.207, 8.353], [3.452, 9.07, 7.35], [10.32, 10.194, 5.718], [0.429, 7.787, 7.001], [9.6, 4.135, 7.216], [1.591, 2.598, 13.337], [4.834, 10.028, 9.789], [0.727, 4.237, 5.261], [7.448, 3.209, 16.098], [4.208, 0.662, 10.778], [1.031, 7.308, 11.383], [1.226, 7.245, 8.35], [0.24, 4.218, 8.334], [9.215, 5.458, 16.897], [5.361, 7.169, 6.833], [0.87, 9.965, 8.173], [9.397, 2.346, 5.227], [8.538, 5.721, 15.377], [0.433, 1.142, 10.246], [4.699, 8.564, 6.446], [8.061, 8.016, 9.538], [9.644, 3.925, 5.629], [10.428, 0.563, 8.848], [2.502, 7.619, 12.034], [8.936, 10.507, 9.238], [4.219, 6.012, 6.766], [7.773, 5.666, 7.86], [6.551, 6.678, 5.841], [6.848, 5.754, 11.959], [5.507, 1.725, 12.769], [10.215, 3.857, 9.836], [0.819, 9.331, 6.673], [5.174, 3.653, 19.48], [2.749, 7.837, 8.188], [1.814, 3.294, 6.107], [8.123, 9.929, 11.526], [2.908, 2.11, 12.563], [0.894, 2.113, 16.472], [6.853, 4.106, 12.32], [0.853, 4.206, 10.989], [6.019, 4.172, 6.496], [0.948, 5.666, 8.446], [7.823, 9.582, 9.944], [6.428, 10.277, 9.503], [9.992, 1.498, 7.595], [0.125, 8.244, 12.34], [1.41, 1.772, 5.697], [3.756, 4.318, 9.947], [2.364, 9.515, 6.222], [7.235, 5.285, 6.351], [3.653, 10.193, 13.296], [4.795, 3.49, 10.888], [0.786, 7.751, 9.84], [1.444, 5.089, 18.776], [5.365, 3.435, 12.399], [4.112, 3.984, 8.413], [5.928, 7.349, 8.361], [10.37, 1.303, 6.013], [3.74, 5.889, 10.131], [8.089, 6.498, 12.587], [1.483, 3.366, 7.705], [7.96, 7.232, 15.24], [4.807, 8.648, 10.56], [6.926, 5.777, 10.318], [2.266, 3.795, 10.374], [8.346, 4.826, 5.234], [10.01, 9.554, 14.659], [3.148, 5.118, 21.92], [10.147, -0.133, 21.917], [8.181, 9.045, 20.001], [6.647, 7.645, 21.73], [2.782, 4.224, 19.102], [9.051, 2.777, 15.948], [3.274, 7.791, 19.681], [4.83, 6.484, 20.112], [0.027, 4.254, 19.018], [9.92, 0.132, 17.348], [10.148, 3.644, 23.306], [4.842, 9.65, 16.642], [8.396, 2.35, 23.677], [4.93, 1.24, 20.148], [1.398, 0.98, 22.2], [5.428, 6.428, 12.44], [4.897, 7.602, 23.686], [3.148, 3.642, 23.303], [7.2, 8.708, 17.694], [4.899, 0.979, 22.2], [9.844, 5.202, 14.578], [1.599, 6.391, 19.8], [6.615, 0.803, 18.27], [3.146, 2.391, 21.716], [3.218, 8.385, 16.493], [3.51, 6.904, 17.907], [1.402, 4.79, 23.737], [3.148, -0.136, 21.914], [8.398, 6.236, 22.217], [1.397, 2.35, 23.671], [5.034, 8.947, 19.608], [0.317, 4.091, 15.971], [8.398, 10.046, 23.734], [10.148, 5.12, 21.924], [6.77, 7.704, 19.611], [10.147, 8.899, 23.312], [9.966, 0.888, 15.282], [4.438, 4.522, 16.545], [4.898, 2.349, 23.672], [10.14, 2.395, 21.719], [6.749, 2.403, 19.573], [4.898, 4.789, 23.736], [8.354, 5.075, 18.666], [10.139, 7.646, 21.731], [8.395, 7.603, 23.692], [0.82, 1.244, 13.819], [6.646, 2.393, 21.717], [2.724, 9.401, 18.512], [8.397, 0.983, 22.202], [4.714, 0.035, 18.442], [4.9, 6.231, 22.214], [6.649, 3.642, 23.305], [3.314, 1.511, 18.21], [6.823, 9.696, 14.416], [8.313, 3.629, 20.014], [6.392, 8.425, 15.876], [3.148, 8.898, 23.309], [6.65, 5.118, 21.922], [1.399, 10.045, 23.731], [8.331, 10.219, 18.528], [4.897, 10.045, 23.732], [1.395, 7.603, 23.684], [8.4, 4.791, 23.738], [4.742, 5.211, 18.259], [1.499, 0.67, 17.712], [6.648, 8.897, 23.312], [8.557, 1.205, 19.948], [1.398, 6.232, 22.214], [6.649, -0.135, 21.917], [3.146, 7.643, 21.729], [8.301, 6.403, 20.092], [7.297, 4.647, 15.332], [1.721, 3.767, 14.464], [1.422, 5.254, 17.146], [8.582, 1.27, 13.692], [1.0, 1.444, 19.638], [0.485, 3.166, 12.21], [1.985, 9.999, 16.095], [2.32, 7.482, 15.015], [3.531, 2.645, 19.753], [10.007, 2.592, 19.877], [9.279, 1.462, 11.57], [6.773, 1.007, 14.09], [1.674, 9.201, 13.79], [3.655, 5.482, 14.831], [8.609, 8.484, 13.24], [6.5, 2.046, 15.547], [4.162, 7.175, 11.31], [4.85, 7.304, 15.604], [6.602, 6.088, 18.203], [7.251, 3.451, 17.722]]}, "run_times": ["melt and quench of 2 cells with the learned potential PET-MAD, 64 runs (164 atoms): 2,057 to 6,006 s each on 4 vCPUs (AMD EPYC, Intel Xeon).", "r²SCAN relaxation in VASP, 128 runs (164 atoms): 803 to 10,857 s each on 16 vCPUs (AMD EPYC, Intel Xeon).", "HSE06 single point in VASP, 4 runs (164 atoms): 1,574 to 2,315 s each on 16 vCPUs (AMD EPYC, Intel Xeon)."]}